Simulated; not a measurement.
{"formula": "PbInNpBr6", "space_group": "P-31c", "property": "electric field gradients and quadrupole couplings", "method": {"name": "r²SCAN+U (U = 1 eV on Np)", "program": "dft", "known_error": "In our tests on 74 crystals, none a known magnet or with a U, 83 quadrupole couplings lay typically 10% from the measured ones, but small ones can be far off, and in four salts with nearly degenerate d orbitals Fe's Mössbauer splittings were mostly 1.6 to 3 times too large."}, "notes": ["The gradients are for atoms at rest. Vzz is the tensor's principal value of largest size. A coupling is the size of eQVzz/h, for the isotope's tabulated quadrupole moment Q (Stone, IAEA, INDC(NDS)-0833, 2021).", "Spin–orbit coupling is left out, which can move the gradients at and beside Pb, In and Np. In our tests it moved some heavy elements' by next to nothing, and Bi's in Bi₂Se₃ by over half.", "We haven't compared a gradient at Pb with measurement, so the known error doesn't cover it.", "The gradients are those of the magnetic state, whose order, uneven filling of the orbitals or slight distortion can give a site a gradient or an asymmetry that the structure's symmetry forbids. Where it makes a site's atoms differ, the largest is given. An NQR line leaves out the hyperfine field of that order, which would split it.", "The remaining notes are on the crystal's structure and ground state.", "The ground state's moments on neptunium are the spins alone, without the orbital moments that spin–orbit coupling brings. The real moments on neptunium, and their order, may be quite different, or they may vanish.", "With spin–orbit coupling a gap in r²SCAN+U is usually too narrow, so it needn't be nearer the real one than the gap without.", "r²SCAN+U can choose the wrong magnetic order, or give one to a crystal that really has none."], "caution": "The crystal's structure or ground state is in some doubt; see the notes after the results.", "values": {"sites": {"Pb": {"Vzz_1e21_V_per_m2": 3.9, "asymmetry": 0.0}, "In": {"Vzz_1e21_V_per_m2": 0.5, "asymmetry": 0.0, "isotope": "115In", "quadrupole_coupling_size_MHz": 9.38, "highest_NQR_line_MHz": 1.56}, "Np": {"Vzz_1e21_V_per_m2": null}, "Br": {"Vzz_1e21_V_per_m2": -11.5, "asymmetry": 0.45, "Vzz_axis": "at 84° to its shortest bond (to Np)", "isotope": "79Br", "quadrupole_coupling_size_MHz": 85.6, "highest_NQR_line_MHz": 44.2}}}, "structure": {"cell": {"a": 7.745, "c": 13.684}, "sites": [["Pb", "2c", "1/3", "2/3", 0.25], ["In", "2b", 0, 0, 0], ["Np", "2d", "2/3", "1/3", 0.25], ["Br", "12i", 0.0111, 0.3653, 0.6303]], "relaxed_in": "r²SCAN+U (U = 1 eV on Np)", "starting_structure": "a calculated one from the Alexandria database"}, "ground_state": {"method": "r²SCAN+U", "program": "dft", "energy_above_hull_meV_per_atom": 38, "magnetic_order": "ferromagnetic", "kind_of_order_is_decided_in_this_method": false}, "notes_on_the_results": {"notes": ["In 10²¹ V/m², Vzz comes out as +8.33 (asymmetry 0.00) at Np. That isn't given as a value, since the f shell may be partly filled, and this calculation can't be relied on for which of its orbitals are filled.", "By Löwdin's projections, Br's p orbital along the axis of Vzz holds 1.88 electrons, and the two across it 1.75 each on average. These counts move charge from anions to cations, so they compare only between sites with like neighbours, and to about 0.03 electron. In our tests an imbalance of under 0.2 electron followed the gradient poorly.", "The remaining notes are on the crystal's structure and ground state.", "The magnetic order is undecided, since the lowest states are too close to rank with confidence. The spins lie 7.7 Å or more apart and hardly couple, so they would be paramagnetic at all but the lowest temperatures.", "The gap depends on the order: in r²SCAN+U and on the same k-points, another state, with opposed spins and no net moment, has a gap that is 0.12 eV wider.", "The electrons with a U may settle in several states, and this is the lowest that a search found in this cell."]}, "run_times": {"this_property": ["r²SCAN+U single point with electric field gradients (18 atoms, 75 k-points, spin-polarised): 32 s on 16 vCPUs (Intel Xeon).", "r²SCAN+U single point (18 atoms, 75 k-points, spin-polarised): 62 s on 16 vCPUs (Intel Xeon).", "Together these used 25 vCPU-minutes."]}}